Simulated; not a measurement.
{"formula": "Ce2PrTbN4", "space_group": "P2/m", "property": "band gap", "method": {"name": "HSE06, without phonons or spin–orbit coupling", "program": "our DFT code", "known_error": "In our tests HSE06 left no gap in two magnets that are measured to have one of about 1 eV or more."}, "notes": ["The calculation keeps the crystal's symmetry, so it could miss a gap that needs orbitals or charges to order, or atoms to pair.", "The remaining notes are on the crystal's structure and ground state.", "Pr and Tb are calculated as trivalent, with their 4f electrons held in the core, so those moments and levels are left out. Their PAW files are pslibrary's, regenerated with an added f projector that was set by agreement with VASP.", "r²SCAN leaves the 4f electron of trivalent Ce at the Fermi level, which can make an insulator a metal. A partly filled 4f shell has several states in r²SCAN, and a calculation can end in one that is up to 0.1 eV per atom above the lowest.", "r²SCAN can give a metal moments that are too large, or that the real one lacks, and can choose the wrong order."], "structure": {"cell": {"a": 6.2, "b": 3.58, "c": 6.214, "beta": 109.41}, "sites": [["Ce", "1a", 0, 0, 0], ["Ce", "1f", 0, 0.5, 0.5], ["Pr", "1e", 0.5, 0.5, 0], ["Tb", "1g", 0.5, 0, 0.5], ["N", "2m", 0.2404, 0, 0.7369], ["N", "2n", 0.2475, 0.5, 0.2584]], "relaxed_in": "r²SCAN", "starting_structure": "a calculated one from the Alexandria database"}, "values": {"band_gap_eV": 0.0, "sizes_of_the_largest_moments_within_atomic_spheres_μB": {"Ce": 0.88}}, "ground_state": {"method": "r²SCAN", "program": "our DFT code", "energy_above_hull_meV_per_atom": 14, "band_gap_eV": 0.0, "magnetic_order_without_the_4f_moments_of_Pr_and_Tb": "antiferromagnetic"}, "run_times": {"this_property": ["Our DFT code, HSE06 single point with band energies, 2 runs (16 atoms, 70 k-points, bands at 10 k-points, spin-polarised): 38 to 94 min each on 16 vCPUs (Intel Xeon).", "Our DFT code, PBEsol+U single point, 2 runs (16 atoms, 8 k-points, spin-polarised): 24 to 28 s each on 4 vCPUs (Intel Xeon).", "Our DFT code, PBEsol+U search for the lowest filling of the orbitals (16 atoms, 8 k-points, spin-polarised, light settings): 3.7 min on 4 vCPUs (Intel Xeon).", "Together these used 35 vCPU-hours."]}}